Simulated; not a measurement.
{"formula": "Zn2TiF8", "space_group": "C2/m", "property": "Seebeck coefficient against doping and temperature", "of": {"carriers": "holes"}, "method": {"name": "Boltzmann equation at a constant relaxation time, on HSE06's bands with spin–orbit coupling, as our own script fitted them to its levels and r²SCAN's", "program": "The DFT code and BoltzTraP2 26.3.1", "known_error": "In our only tests with gaps over 1 eV in r²SCAN, on three oxides and TiCoSb, whose gaps reach 2.2 eV, it fell short of all 14 measured coefficients, typically by a third."}, "notes": ["BoltzTraP2 interpolated the bands from 421 k-points that symmetry leaves distinct, and misses further points near the edges by about 1 meV.", "Each mass is that of one parabolic band with as many holes and the same conductivity or Seebeck coefficient.", "While one sign of carrier conducts, the coefficient depends on how the relaxation time changes with energy, and not on its length. The second set of values has scattering in proportion to the density of states, which in doped crystals missed measurements by more, nearly always falling short, and sometimes had the wrong sign.", "Doping only moves the Fermi level in the static crystal's bands, which is crude at 10²¹ per cm³. Phonon drag and polarons are left out, and whether the crystal can be so doped or so heated isn't calculated.", "The remaining notes are on the crystal's structure and ground state.", "The gap of a halide in r²SCAN is typically 25 to 35% too narrow, by our tests."], "caution": "Some of these results are doubtful; see the notes after them.", "values": {"net_doping_per_cm3": [1e+18, 1e+19, 1e+20, 1e+21], "seebeck_coefficient_microvolt_per_K": {"300 K": [768, 570, 372, 174], "600 K": [826, 628, 430, 232], "900 K": [854, 655, 457, 257]}, "seebeck_coefficient_with_scattering_by_density_of_states_microvolt_per_K": {"300 K": [771, 572, 375, 184], "600 K": [837, 639, 440, 243], "900 K": [859, 660, 462, 261]}, "seebeck_coefficient_by_axis_microvolt_per_K": {"best conducting": {"300 K": [776, 577, 379, 184], "600 K": [838, 639, 441, 243], "900 K": [860, 662, 463, 263]}, "second": {"300 K": [748, 550, 351, 146], "600 K": [779, 580, 381, 178], "900 K": [803, 604, 406, 205]}, "third": {"300 K": [724, 526, 328, 138], "600 K": [968, 778, 584, 415], "900 K": [1115, 918, 719, 521]}}, "conductivity_over_relaxation_time_1e18_per_ohm_m_s": {"300 K": [0.0081, 0.081, 0.81, 7.7], "600 K": [0.0075, 0.075, 0.75, 7.4], "900 K": [0.0072, 0.072, 0.72, 7.2]}, "conductivity_over_relaxation_time_by_axis_1e18_per_ohm_m_s": {"best conducting": {"300 K": [0.018, 0.18, 1.8, 17], "600 K": [0.018, 0.18, 1.8, 18], "900 K": [0.018, 0.18, 1.8, 18]}, "second": {"300 K": [0.0063, 0.063, 0.63, 5.7], "600 K": [0.0044, 0.044, 0.44, 4.0], "900 K": [0.0034, 0.034, 0.33, 3.1]}, "third": {"300 K": [6.9e-05, 0.00069, 0.0067, 0.054], "600 K": [7.3e-05, 0.00074, 0.0074, 0.077], "900 K": [0.00021, 0.0021, 0.021, 0.23]}}, "fermi_level_below_the_valence_band_top_eV": {"300 K": [-0.18, -0.12, -0.06, 0.01], "600 K": [-0.4, -0.28, -0.16, -0.03], "900 K": [-0.63, -0.45, -0.27, -0.08]}, "conductivity_mass_in_electron_masses": {"300 K": [3.5, 3.5, 3.5, 3.6], "600 K": [3.7, 3.7, 3.7, 3.8], "900 K": [3.9, 3.9, 3.9, 3.9]}, "seebeck_mass_in_electron_masses": {"300 K": [8.4, 8.4, 8.3, 7.7], "600 K": [6.6, 6.6, 6.6, 6.3], "900 K": [5.4, 5.4, 5.4, 5.2]}, "highest_power_factor_over_relaxation_time_1e10_W_per_m_K2_s": {"300 K": 24, "600 K": 40, "900 K": 47}, "doping_at_that_power_factor_per_cm3": {"300 K": 1e+21, "600 K": 1e+21, "900 K": 1e+21}, "seebeck_coefficient_at_that_power_factor_microvolt_per_K": {"300 K": 178, "600 K": 232, "900 K": 257}, "gap_of_these_bands_eV": 5.77}, "structure": {"cell": {"a": 9.083, "b": 6.737, "c": 4.235, "beta": 92.5}, "sites": [["Zn", "4i", 0.3784, 0, 0.7343], ["Ti", "2a", 0, 0, 0], ["F", "4i", 0.164, 0, 0.7459], ["F", "4i", 0.4006, 0, 0.2475], ["F", "8j", 0.0971, 0.1995, 0.2355]], "relaxed_in": "r²SCAN", "starting_structure": "a calculated one from the Alexandria database"}, "ground_state": {"method": "r²SCAN", "program": "dft", "energy_above_hull_meV_per_atom": 59, "magnetic_order": "none"}, "notes_on_the_results": {"notes": ["The bands are r²SCAN's, corrected by a fit to HSE06's own levels at 50 k-points. Near the edges the fit misses a point that is left out of it by about 4 meV, on average.", "The bands have a gap of 5.77 eV, against a gap of 3.96 eV in r²SCAN with spin–orbit coupling.", "Within 0.3 eV of their top, the valence bands have maxima at a point near k = (0.6, 0.07, 0.43) (2 valleys). Here k is in the reciprocal axes of the conventional cell. Valleys with a barrier of under 15 meV between them count as one.", "The values without an axis are for grains of all orientations side by side. In so low a symmetry the axes are the conductivity's principal ones, which are found anew at each doping and temperature. It can conduct under 5% as well along the third as it does at best, so the coefficient there is of little use.", "The highest power factor is sought among the dopings of 10¹⁷ to 10²¹ per cm³ that give the coefficient the carriers' own sign, and leave the Fermi level within 0.5 eV of the gap. At 600 and 900 K it is still rising at one of those limits."]}, "run_times": {"this_property": ["r²SCAN+SOC single point with band energies, 7 runs (11 atoms, 80 k-points): from 5 s (bands at 27 k-points) to 18 s (bands at 121 k-points) on 16 vCPUs, summing to 84 s.", "Gaussian-process model of a hybrid's correction to the bands, 3 runs: 3 to 4 s each on 4 vCPUs (Intel Xeon), summing to 10 s.", "HSE06+SOC single point with band energies, 2 runs (11 atoms, 36 k-points, light settings): 39 s (bands at 20 k-points) and 78 s (bands at 16 k-points) on 16 vCPUs.", "BoltzTraP2, band interpolation and Boltzmann transport (11 atoms, 11 bands, 421 irreducible k-points): 10 s on 4 vCPUs (Intel Xeon).", "BoltzTraP2, band interpolation and search for valleys (11 atoms, 11 bands, 421 irreducible k-points): 5 s on 4 vCPUs (Intel Xeon).", "Together these used 55 vCPU-minutes."]}}